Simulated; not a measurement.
{"material": "amorphous Ti₀.₇Al₀.₃O₁.₈₅ on Si", "family": "amorphous insulators on silicon, germanium and other cubic channels", "design": {"channel": "Si", "host": "Ti", "guest": "Al", "share": 0.3, "nitrogen": 0}, "what": "one periodic stack of amorphous Ti₀.₇Al₀.₃O₁.₈₅ and Si(001), with two interfaces", "formula": "Al12Ti28O90Si88", "method": "A stack is periodic, with two abrupt interfaces on Si(001), and has no native oxide, interlayer, hydrogen or fixed charge. The insulator has just enough extra anions to take the electrons of the faces' cut bonds. The insulator was melted and quenched between the faces by the learned potential PET-MAD, with every mass set to 25 u, under restraints that keep the channel whole, its back bonds free of anions, the anions apart and the film unpolarised. Then r²SCAN relaxed it for up to about eight steps at one k-point, with the channel's inner planes held, and lined up the two sides by the potentials at their atoms. The insulator's edges are medians over 6 cells of the glass alone, which PET-MAD quenched and r²SCAN relaxed. They are from PBE0 with 1/ε∞ of exact exchange, in one snapshot of PET-MAD's zero-point and 300 K vibrations. The channel's edges are HSE06's at r²SCAN's lattice, with the valence edge raised as spin–orbit coupling raises r²SCAN's. The code is our DFT code, but for the channel's lattice and spin–orbit shift and the glass's ε∞, which are VASP's.", "check_against_measurements": {"summary": "This method failed its check, against internal photoemission from one group on 12 channels and photoemission from seven groups on silicon. Between channels, a change in the insulator's conduction edge over the channel's valence edge was 0.68 eV off (root mean square), where 0.5 was allowed and predicting no change gives 0.70. A change of insulator was 0.69 eV off for electrons, against 0.64, and 0.87 for holes, against 0.92. Without silica, both were about twice as far off as predicting no change. Against internal photoemission, the conduction edges of insulators other than silica lay 0.5 eV too low on silicon, on average, and 0.5 eV too high on germanium. Barriers for holes were 0.7 eV too high on average, and Al₂O₃'s and HfO₂'s on silicon 0.9 to 2.3 eV too high. Nine of the alloy channels weren't compared, SiGe among them. The channel's gap, which the barrier for electrons subtracts, is unchecked, as are the density, the permittivity and the bonds.", "properties": {}}, "caveats": ["The potential feels no long-range field, and it sets where the ions near the interface end up, and so the interface's dipole. Melting eight pairs again in r²SCAN moved their mean barriers by up to 0.7 eV, and the standard errors leave that out.", "A stack has a gap if r²SCAN gives it over 0.3 eV at its one k-point. The others are averaged in, and the mean is unsound if they are the majority.", "By our own rule, a cell is partly crystallised if its cations' strongest Bragg peak is over half a perfect crystal's. Glassy ones have 0.15 to 0.4 of it, and some lie between.", "The hybrid's gaps of these glasses can miss those of real films by about 2 eV either way. Silica's is 9.9 eV against a measured 8.9 (Afanas'ev and Stesmans, 2000)."], "against_photoemission": "This very pair wasn't compared. In the check's TiO₂ on Si, the barrier for holes is 1.13 eV above one group's measured value. This design may miss by another amount.", "this_stack": {"electron_barrier_ev": null, "hole_barrier_ev": null, "r2scan_gap_at_one_k_point_ev": 0.022}, "mean_of_all_stacks": {"electron_barrier_ev": null, "hole_barrier_ev": null, "percent_with_a_gap": 20.0}, "partly_crystallised": false, "strongest_bragg_peak_of_the_cations": 0.241, "mean_atom_of_the_channel_faces": {"bonds_to_insulator_anions": 2.0, "bonds_to_insulator_cations": 0.0, "bonds_along_the_face": 0.0, "share_with_under_four_bonds": 0.0}, "largest_force_left_ev_angstrom": 0.051, "quench_ps": 13.8, "structure_from_learned_potential": {"lattice_angstrom": [[10.88, 0.0, 0.0], [0.0, 10.88, 0.0], [0.0, 0.0, 30.638]], "sites_fractional": [["Si", 0.0114, 0.019, 0.449], ["Si", 0.2118, 0.2316, 0.4473], ["Si", 0.0048, 0.5165, 0.4464], ["Si", 0.2144, 0.7225, 0.4434], ["Si", 0.5047, 0.029, 0.4494], ["Si", 0.7112, 0.2362, 0.4484], ["Si", 0.5086, 0.5277, 0.4398], ["Si", 0.7189, 0.725, 0.4433], ["Si", 0.1125, 0.374, 0.401], ["Si", 0.365, 0.13, 0.4027], ["Si", 0.114, 0.8751, 0.4017], ["Si", 0.3642, 0.6303, 0.397], ["Si", 0.6132, 0.3735, 0.3998], ["Si", 0.8652, 0.1276, 0.405], ["Si", 0.6129, 0.8795, 0.4039], ["Si", 0.8678, 0.6245, 0.3997], ["Si", 0.9916, 0.2467, 0.3567], ["Si", 0.2473, 0.997, 0.3573], ["Si", 0.9951, 0.7494, 0.3556], ["Si", 0.2453, 0.494, 0.3555], ["Si", 0.4922, 0.2474, 0.3555], ["Si", 0.7471, 0.9978, 0.3581], ["Si", 0.497, 0.754, 0.3555], ["Si", 0.747, 0.4949, 0.3558], ["Si", 0.125, 0.125, 0.3107], ["Si", 0.375, 0.375, 0.3107], ["Si", 0.125, 0.625, 0.3107], ["Si", 0.375, 0.875, 0.3107], ["Si", 0.625, 0.125, 0.3107], ["Si", 0.875, 0.375, 0.3107], ["Si", 0.625, 0.625, 0.3107], ["Si", 0.875, 0.875, 0.3107], ["Si", 0.0, 0.0, 0.2663], ["Si", 0.25, 0.25, 0.2663], ["Si", 0.0, 0.5, 0.2663], ["Si", 0.25, 0.75, 0.2663], ["Si", 0.5, 0.0, 0.2663], ["Si", 0.75, 0.25, 0.2663], ["Si", 0.5, 0.5, 0.2663], ["Si", 0.75, 0.75, 0.2663], ["Si", 0.125, 0.375, 0.2219], ["Si", 0.375, 0.125, 0.2219], ["Si", 0.125, 0.875, 0.2219], ["Si", 0.375, 0.625, 0.2219], ["Si", 0.625, 0.375, 0.2219], ["Si", 0.875, 0.125, 0.2219], ["Si", 0.625, 0.875, 0.2219], ["Si", 0.875, 0.625, 0.2219], ["Si", 0.0, 0.25, 0.1776], ["Si", 0.25, 0.0, 0.1776], ["Si", 0.0, 0.75, 0.1776], ["Si", 0.25, 0.5, 0.1776], ["Si", 0.5, 0.25, 0.1776], ["Si", 0.75, 0.0, 0.1776], ["Si", 0.5, 0.75, 0.1776], ["Si", 0.75, 0.5, 0.1776], ["Si", 0.125, 0.125, 0.1332], ["Si", 0.375, 0.375, 0.1332], ["Si", 0.125, 0.625, 0.1332], ["Si", 0.375, 0.875, 0.1332], ["Si", 0.625, 0.125, 0.1332], ["Si", 0.875, 0.375, 0.1332], ["Si", 0.625, 0.625, 0.1332], ["Si", 0.875, 0.875, 0.1332], ["Si", 0.997, 0.0049, 0.0886], ["Si", 0.2516, 0.2496, 0.089], ["Si", 0.0009, 0.499, 0.0874], ["Si", 0.2502, 0.7508, 0.088], ["Si", 0.5017, 0.9988, 0.088], ["Si", 0.7514, 0.2492, 0.0879], ["Si", 0.4959, 0.5045, 0.0912], ["Si", 0.7519, 0.7474, 0.089], ["Si", 0.1311, 0.3763, 0.0437], ["Si", 0.3787, 0.1263, 0.0443], ["Si", 0.1255, 0.881, 0.0458], ["Si", 0.3763, 0.6247, 0.0441], ["Si", 0.6214, 0.3811, 0.0494], ["Si", 0.8748, 0.1275, 0.0407], ["Si", 0.6292, 0.8736, 0.0444], ["Si", 0.8743, 0.6225, 0.0431], ["Si", 0.027, 0.2344, 0.9993], ["Si", 0.2312, 0.0254, 0.0013], ["Si", 0.9854, 0.7703, 0.0033], ["Si", 0.2802, 0.4754, 0.9992], ["Si", 0.4899, 0.2719, 0.0034], ["Si", 0.7742, 0.9719, 0.9986], ["Si", 0.5226, 0.7301, 0.0012], ["Si", 0.7215, 0.5169, 0.0017], ["O", 0.9713, 0.5552, 0.7968], ["O", 0.7182, 0.0085, 0.9511], ["Al", 0.1642, 0.6513, 0.9286], ["O", 0.1158, 0.3398, 0.8682], ["Ti", 0.0496, 0.7401, 0.6592], ["Al", 0.6673, 0.3277, 0.931], ["O", 0.0608, 0.9091, 0.6482], ["O", 0.6925, 0.2832, 0.6912], ["O", 0.4714, 0.615, 0.5907], ["O", 0.6979, 0.5778, 0.6558], ["Ti", 0.3786, 0.0302, 0.7248], ["Ti", 0.6765, 0.0581, 0.8966], ["O", 0.2505, 0.3041, 0.4922], ["Ti", 0.0446, 0.1184, 0.7679], ["Ti", 0.8077, 0.5035, 0.8109], ["O", 0.367, 0.2146, 0.8547], ["Ti", 0.3801, 0.884, 0.9184], ["O", 0.5636, 0.3839, 0.8916], ["O", 0.0658, 0.4926, 0.7174], ["Ti", 0.6664, 0.3326, 0.7479], ["O", 0.542, 0.4499, 0.7334], ["O", 0.7375, 0.7097, 0.5781], ["Ti", 0.7062, 0.9823, 0.6134], ["O", 0.8923, 0.4225, 0.8607], ["Ti", 0.2448, 0.3154, 0.8265], ["O", 0.1833, 0.4704, 0.8042], ["O", 0.3363, 0.818, 0.5698], ["O", 0.6125, 0.1291, 0.4627], ["O", 0.4201, 0.0582, 0.7836], ["Ti", 0.1656, 0.0495, 0.6499], ["Al", 0.0602, 0.6072, 0.5639], ["O", 0.0968, 0.9613, 0.8093], ["O", 0.8864, 0.2646, 0.5657], ["O", 0.6469, 0.9007, 0.7951], ["O", 0.7936, 0.011, 0.736], ["O", 0.7874, 0.9882, 0.8599], ["O", 0.853, 0.0798, 0.6455], ["Ti", 0.4001, 0.8927, 0.6229], ["Al", 0.2991, 0.6677, 0.5917], ["O", 0.2354, 0.5298, 0.9534], ["O", 0.796, 0.9581, 0.567], ["O", 0.034, 0.8652, 0.8804], ["Al", 0.4421, 0.5325, 0.7728], ["O", 0.9114, 0.358, 0.6536], ["Ti", 0.3478, 0.7463, 0.7055], ["O", 0.5903, 0.1472, 0.8492], ["O", 0.3064, 0.5907, 0.7452], ["O", 0.5031, 0.6643, 0.7941], ["O", 0.1274, 0.127, 0.9872], ["O", 0.9564, 0.9578, 0.493], ["O", 0.305, 0.942, 0.8591], ["O", 0.7516, 0.4375, 0.9586], ["O", 0.6154, 0.1265, 0.6185], ["O", 0.4313, 0.9839, 0.4917], ["O", 0.6265, 0.6106, 0.4545], ["Ti", 0.7287, 0.042, 0.7901], ["Ti", 0.1697, 0.8229, 0.8515], ["Al", 0.7979, 0.5791, 0.6041], ["O", 0.4077, 0.4026, 0.8091], ["O", 0.5735, 0.2294, 0.9622], ["O", 0.9275, 0.5157, 0.5735], ["Ti", 0.9436, 0.3835, 0.7106], ["O", 0.4694, 0.1587, 0.6977], ["Al", 0.6423, 0.7364, 0.7877], ["O", 0.0388, 0.981, 0.731], ["O", 0.1153, 0.1231, 0.4622], ["O", 0.6247, 0.6266, 0.9879], ["O", 0.6979, 0.4607, 0.5732], ["O", 0.2936, 0.8793, 0.7464], ["Ti", 0.9637, 0.998, 0.8524], ["O", 0.9991, 0.7448, 0.5439], ["O", 0.0854, 0.1769, 0.6264], ["Ti", 0.5338, 0.3178, 0.8418], ["O", 0.1159, 0.6145, 0.4592], ["O", 0.7453, 0.6463, 0.8214], ["O", 0.1423, 0.7315, 0.7132], ["O", 0.7502, 0.3107, 0.4924], ["Al", 0.5368, 0.4623, 0.5875], ["O", 0.9181, 0.796, 0.7061], ["Ti", 0.1416, 0.5877, 0.7593], ["O", 0.6619, 0.3957, 0.8102], ["Ti", 0.8878, 0.9613, 0.6929], ["O", 0.2233, 0.557, 0.5517], ["O", 0.3134, 0.752, 0.6458], ["O", 0.9472, 0.462, 0.4914], ["Ti", 0.426, 0.0589, 0.8416], ["O", 0.1422, 0.7377, 0.7976], ["O", 0.2642, 0.7598, 0.9025], ["Al", 0.1336, 0.8614, 0.7572], ["O", 0.906, 0.657, 0.6448], ["O", 0.9899, 0.2347, 0.7303], ["O", 0.1755, 0.2062, 0.792], ["O", 0.4241, 0.3761, 0.561], ["O", 0.7725, 0.2235, 0.9048], ["O", 0.7428, 0.8807, 0.6627], ["Ti", 0.9248, 0.2194, 0.6206], ["O", 0.2948, 0.9754, 0.9563], ["Ti", 0.9414, 0.2757, 0.8971], ["Ti", 0.3214, 0.4319, 0.5213], ["O", 0.4302, 0.4911, 0.4832], ["O", 0.3044, 0.0285, 0.6191], ["O", 0.467, 0.79, 0.9568], ["O", 0.9828, 0.2976, 0.953], ["O", 0.5606, 0.8773, 0.6022], ["O", 0.0006, 0.1223, 0.8874], ["O", 0.8819, 0.8712, 0.9879], ["O", 0.5165, 0.9739, 0.8929], ["O", 0.4806, 0.6574, 0.6951], ["Ti", 0.563, 0.2354, 0.6588], ["O", 0.4365, 0.9066, 0.6859], ["O", 0.2743, 0.7762, 0.4864], ["O", 0.8146, 0.4258, 0.7497], ["O", 0.9067, 0.104, 0.8031], ["O", 0.5315, 0.763, 0.5176], ["O", 0.0961, 0.6199, 0.8778], ["Ti", 0.8776, 0.8441, 0.5286], ["O", 0.3822, 0.369, 0.9882], ["O", 0.1332, 0.6585, 0.6141], ["O", 0.5196, 0.4048, 0.6427], ["O", 0.6496, 0.1808, 0.7706], ["O", 0.7057, 0.7031, 0.7356], ["O", 0.7862, 0.7713, 0.4872], ["Al", 0.5823, 0.7345, 0.5687], ["Ti", 0.7701, 0.7223, 0.6839], ["Ti", 0.8356, 0.3965, 0.5345], ["O", 0.2327, 0.0895, 0.703], ["Al", 0.3956, 0.8407, 0.514], ["O", 0.0586, 0.7128, 0.9635], ["Ti", 0.0522, 0.4933, 0.8457], ["Al", 0.5608, 0.525, 0.6807]]}, "structure_after_r2scan": {"lattice_angstrom": [[10.88, 0.0, 0.0], [0.0, 10.88, 0.0], [0.0, 0.0, 30.638]], "sites_fractional": [["Si", 0.0187, 0.0154, 0.4466], ["Si", 0.218, 0.2287, 0.4456], ["Si", 0.0126, 0.5132, 0.4445], ["Si", 0.222, 0.7203, 0.4432], ["Si", 0.5094, 0.025, 0.4488], ["Si", 0.7185, 0.23, 0.4473], ["Si", 0.5146, 0.5246, 0.4382], ["Si", 0.7252, 0.7222, 0.4419], ["Si", 0.1184, 0.3716, 0.3997], ["Si", 0.37, 0.1269, 0.402], ["Si", 0.1208, 0.872, 0.4008], ["Si", 0.3687, 0.6278, 0.3964], ["Si", 0.6193, 0.3699, 0.3996], ["Si", 0.8697, 0.1237, 0.404], ["Si", 0.6172, 0.8774, 0.4035], ["Si", 0.8729, 0.6217, 0.3988], ["Si", 0.9933, 0.2463, 0.3562], ["Si", 0.2493, 0.9973, 0.3567], ["Si", 0.9974, 0.7494, 0.3553], ["Si", 0.2472, 0.4947, 0.3549], ["Si", 0.4945, 0.2474, 0.3554], ["Si", 0.7479, 0.9972, 0.3576], ["Si", 0.4988, 0.754, 0.3553], ["Si", 0.7483, 0.4948, 0.3555], ["Si", 0.125, 0.125, 0.3107], ["Si", 0.375, 0.375, 0.3107], ["Si", 0.125, 0.625, 0.3107], ["Si", 0.375, 0.875, 0.3107], ["Si", 0.625, 0.125, 0.3107], ["Si", 0.875, 0.375, 0.3107], ["Si", 0.625, 0.625, 0.3107], ["Si", 0.875, 0.875, 0.3107], ["Si", 0.0, 0.0, 0.2663], ["Si", 0.25, 0.25, 0.2663], ["Si", 0.0, 0.5, 0.2663], ["Si", 0.25, 0.75, 0.2663], ["Si", 0.5, 0.0, 0.2663], ["Si", 0.75, 0.25, 0.2663], ["Si", 0.5, 0.5, 0.2663], ["Si", 0.75, 0.75, 0.2663], ["Si", 0.125, 0.375, 0.2219], ["Si", 0.375, 0.125, 0.2219], ["Si", 0.125, 0.875, 0.2219], ["Si", 0.375, 0.625, 0.2219], ["Si", 0.625, 0.375, 0.2219], ["Si", 0.875, 0.125, 0.2219], ["Si", 0.625, 0.875, 0.2219], ["Si", 0.875, 0.625, 0.2219], ["Si", 0.0, 0.25, 0.1776], ["Si", 0.25, 0.0, 0.1776], ["Si", 0.0, 0.75, 0.1776], ["Si", 0.25, 0.5, 0.1776], ["Si", 0.5, 0.25, 0.1776], ["Si", 0.75, 0.0, 0.1776], ["Si", 0.5, 0.75, 0.1776], ["Si", 0.75, 0.5, 0.1776], ["Si", 0.125, 0.125, 0.1332], ["Si", 0.375, 0.375, 0.1332], ["Si", 0.125, 0.625, 0.1332], ["Si", 0.375, 0.875, 0.1332], ["Si", 0.625, 0.125, 0.1332], ["Si", 0.875, 0.375, 0.1332], ["Si", 0.625, 0.625, 0.1332], ["Si", 0.875, 0.875, 0.1332], ["Si", 0.9994, 0.003, 0.0881], ["Si", 0.2536, 0.2488, 0.0887], ["Si", 0.0026, 0.4983, 0.0873], ["Si", 0.2517, 0.7498, 0.0877], ["Si", 0.5031, 0.9982, 0.0876], ["Si", 0.7523, 0.2487, 0.0878], ["Si", 0.4973, 0.5036, 0.0908], ["Si", 0.7535, 0.7473, 0.0884], ["Si", 0.135, 0.3771, 0.043], ["Si", 0.3832, 0.128, 0.0434], ["Si", 0.1295, 0.8802, 0.0446], ["Si", 0.3789, 0.6252, 0.043], ["Si", 0.6249, 0.382, 0.0488], ["Si", 0.8773, 0.1277, 0.04], ["Si", 0.6321, 0.8752, 0.0431], ["Si", 0.8792, 0.624, 0.0425], ["Si", 0.0338, 0.2317, 0.9998], ["Si", 0.2365, 0.0258, 0.001], ["Si", 0.9895, 0.7714, 0.0018], ["Si", 0.2843, 0.4758, 0.9981], ["Si", 0.4938, 0.2751, 0.0023], ["Si", 0.7795, 0.9721, 0.9973], ["Si", 0.529, 0.728, 0.0008], ["Si", 0.7275, 0.5179, 0.002], ["O", 0.983, 0.55, 0.7933], ["O", 0.7295, 0.0101, 0.9483], ["Al", 0.1694, 0.6551, 0.9277], ["O", 0.1287, 0.3467, 0.8698], ["Ti", 0.0676, 0.7224, 0.658], ["Al", 0.6787, 0.3292, 0.932], ["O", 0.0704, 0.888, 0.6441], ["O", 0.7098, 0.2649, 0.6912], ["O", 0.4881, 0.5987, 0.5872], ["O", 0.7227, 0.5521, 0.6542], ["Ti", 0.4023, 0.0144, 0.7278], ["Ti", 0.6937, 0.0642, 0.8942], ["O", 0.2595, 0.2981, 0.4908], ["Ti", 0.0935, 0.1072, 0.7613], ["Ti", 0.822, 0.4922, 0.8092], ["O", 0.3776, 0.2172, 0.8571], ["Ti", 0.3903, 0.8853, 0.9185], ["O", 0.5803, 0.3963, 0.8924], ["O", 0.0738, 0.4871, 0.7142], ["Ti", 0.6856, 0.3122, 0.749], ["O", 0.5584, 0.4283, 0.732], ["O", 0.7492, 0.6908, 0.5768], ["Ti", 0.7209, 0.9654, 0.6108], ["O", 0.9032, 0.4207, 0.8589], ["Ti", 0.2577, 0.3181, 0.8295], ["O", 0.1954, 0.4673, 0.8033], ["O", 0.3519, 0.8085, 0.5709], ["O", 0.6172, 0.1255, 0.4613], ["O", 0.4436, 0.0483, 0.7849], ["Ti", 0.1712, 0.0278, 0.6628], ["Al", 0.0774, 0.5964, 0.5624], ["O", 0.1258, 0.9552, 0.8008], ["O", 0.9184, 0.2483, 0.5642], ["O", 0.679, 0.8809, 0.7885], ["O", 0.8195, 0.9985, 0.7288], ["O", 0.8046, 0.0005, 0.8533], ["O", 0.8687, 0.0607, 0.6404], ["Ti", 0.4173, 0.8763, 0.6269], ["Al", 0.3177, 0.6551, 0.5901], ["O", 0.2371, 0.5319, 0.9526], ["O", 0.8049, 0.9425, 0.5633], ["O", 0.0503, 0.8708, 0.8734], ["Al", 0.4569, 0.5179, 0.7692], ["O", 0.9265, 0.3392, 0.6515], ["Ti", 0.3759, 0.7241, 0.7057], ["O", 0.597, 0.1575, 0.8517], ["O", 0.3207, 0.5724, 0.7415], ["O", 0.516, 0.6572, 0.7849], ["O", 0.1322, 0.1249, 0.985], ["O", 0.9691, 0.9501, 0.4909], ["O", 0.3184, 0.9417, 0.8581], ["O", 0.7643, 0.438, 0.9594], ["O", 0.6331, 0.1118, 0.6167], ["O", 0.4377, 0.9797, 0.4915], ["O", 0.6316, 0.6088, 0.4524], ["Ti", 0.7623, 0.0216, 0.7846], ["Ti", 0.1873, 0.819, 0.849], ["Al", 0.8152, 0.5617, 0.6016], ["O", 0.4197, 0.402, 0.8094], ["O", 0.5789, 0.2327, 0.9611], ["O", 0.9466, 0.5015, 0.5714], ["Ti", 0.9617, 0.3674, 0.7085], ["O", 0.4891, 0.1369, 0.6957], ["Al", 0.6611, 0.7192, 0.7833], ["O", 0.0703, 0.967, 0.7196], ["O", 0.1201, 0.1213, 0.4598], ["O", 0.6295, 0.6244, 0.986], ["O", 0.7174, 0.4415, 0.5711], ["O", 0.3175, 0.8631, 0.7442], ["Ti", 0.9822, 0.0062, 0.8459], ["O", 0.013, 0.7328, 0.5423], ["O", 0.1041, 0.1533, 0.6341], ["Ti", 0.5444, 0.3228, 0.8446], ["O", 0.1212, 0.6132, 0.4576], ["O", 0.7528, 0.6311, 0.8204], ["O", 0.1622, 0.7204, 0.7112], ["O", 0.7655, 0.297, 0.492], ["Al", 0.5554, 0.4454, 0.5853], ["O", 0.9366, 0.7759, 0.7043], ["Ti", 0.1522, 0.5777, 0.7579], ["O", 0.6736, 0.3826, 0.8085], ["Ti", 0.9074, 0.9396, 0.6864], ["O", 0.2401, 0.546, 0.5497], ["O", 0.3363, 0.732, 0.646], ["O", 0.9584, 0.4516, 0.4891], ["Ti", 0.439, 0.0617, 0.8438], ["O", 0.1608, 0.7286, 0.7951], ["O", 0.2732, 0.7613, 0.9018], ["Al", 0.1568, 0.8489, 0.7536], ["O", 0.9246, 0.6399, 0.6417], ["O", 0.0241, 0.2237, 0.726], ["O", 0.1934, 0.2073, 0.7943], ["O", 0.4438, 0.3585, 0.5584], ["O", 0.7826, 0.2258, 0.904], ["O", 0.7642, 0.8576, 0.6583], ["Ti", 0.9479, 0.2008, 0.6194], ["O", 0.3028, 0.9766, 0.9556], ["Ti", 0.9553, 0.2816, 0.8969], ["Ti", 0.3373, 0.4195, 0.5209], ["O", 0.439, 0.4866, 0.4821], ["O", 0.3109, 0.0047, 0.6329], ["O", 0.4757, 0.7892, 0.9555], ["O", 0.9913, 0.2967, 0.9532], ["O", 0.5751, 0.863, 0.6016], ["O", 0.0133, 0.1318, 0.8804], ["O", 0.885, 0.8706, 0.9858], ["O", 0.5287, 0.9763, 0.8911], ["O", 0.5037, 0.6329, 0.6911], ["Ti", 0.5822, 0.2179, 0.658], ["O", 0.4666, 0.8835, 0.687], ["O", 0.2843, 0.7719, 0.4863], ["O", 0.8348, 0.4005, 0.7497], ["O", 0.9383, 0.0844, 0.7926], ["O", 0.5433, 0.7601, 0.5165], ["O", 0.1069, 0.6262, 0.8753], ["Ti", 0.8941, 0.8341, 0.5256], ["O", 0.3863, 0.3705, 0.9854], ["O", 0.1526, 0.6462, 0.6121], ["O", 0.5403, 0.3861, 0.6404], ["O", 0.6764, 0.1589, 0.7713], ["O", 0.7298, 0.6714, 0.7333], ["O", 0.7965, 0.7637, 0.4858], ["Al", 0.5963, 0.7221, 0.5667], ["Ti", 0.792, 0.7002, 0.6816], ["Ti", 0.8562, 0.3803, 0.5331], ["O", 0.2519, 0.088, 0.7163], ["Al", 0.4058, 0.8358, 0.5145], ["O", 0.0591, 0.7179, 0.96], ["Ti", 0.064, 0.4959, 0.8445], ["Al", 0.5861, 0.5005, 0.6796]]}, "definitions": "The barrier for holes is the channel's valence edge less the insulator's, and that for electrons is the insulator's conduction edge less the channel's. By our own rule, the glass's valence edge passes over one filled level for every 20 anions, which in oxides usually puts it 0.2 to 0.7 eV under the highest, and with nitrogen can put it further. Its conduction edge passes over up to as many empty levels that are spread over fewer than ten atoms.", "notes_on_the_results": {"why_null": "Most of this design's stacks have no gap, so charge can cross their interfaces and pin the line-up. The mean barriers are left null, as are those of each stack with no gap."}, "run_times": ["r²SCAN and HSE06 on the channel's crystal in our DFT code (8 atoms): 26 s on 16 vCPUs (Intel Xeon).", "melt, quench and vibrations of the glass with PET-MAD, 6 runs (114 atoms): 1,011 to 3,259 s each on 4 vCPUs (AMD EPYC, Intel Xeon).", "r²SCAN relaxation of the glass in our DFT code, 6 runs (114 atoms): 155 to 1,145 s each on 16 vCPUs (AMD EPYC, Intel Xeon).", "levels of the glass in our DFT code, once with HSE06 and twice with dielectric-dependent PBE0, 6 runs (114 atoms): 428 to 789 s each on 16 vCPUs (AMD EPYC, Intel Xeon).", "melt and quench of the insulator on the channel with PET-MAD, 10 runs (218 atoms): 627 to 1,210 s each on 16 vCPUs (AMD EPYC, Intel Xeon).", "r²SCAN relaxation of the stack in our DFT code, 10 runs (218 atoms): 109 to 394 s each on 16 vCPUs (AMD EPYC, Intel Xeon)."]}